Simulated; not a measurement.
{"subject": "Segregation of Zr in place of Hf, at charge 0, to the (-111) twin boundary of HfO2 (monoclinic)", "series": ["Guests in place of Hf at the (-111) twin boundary of HfO2 (monoclinic), in which the guest or its charge changes", "Zr in place of Hf, at charge 0, at the grain boundaries of HfO2 (monoclinic), in which the boundary changes"], "method": "Plane-wave PAW r²SCAN, at a cutoff of 540 eV, with no spin–orbit coupling, zero-point energy or entropy. The periodic cell has 360 sites and one guest for every 1.32 nm² of the boundary, 11.9 Å from its images. Its size is fixed, and its second boundary is 17.0 Å away. The learned potential PET-MAD proposed forms at the boundary from 53 starts. r²SCAN relaxed 13 of those forms, mostly the likeliest to be lowest, and then 3 distortions of its lowest. The perfect crystal, in a cell of 240 sites, was searched likewise. Throughout, the perfect crystal included, the guest replaces one Hf atom. It may prefer another sort of site, which isn't compared here. A guest beside a vacancy wasn't tried, and a large one may lie lower there. Relaxations ran to 0.015 eV/Å, looser than the program's default, on 2 k-points with a Gaussian smearing of 0.01 eV. Each energy is a single point, with a search for lower electronic states, extrapolated to no smearing. The other cells' meshes are about as dense. The other methods are such single points on r²SCAN's lowest structures, scaled to their own volume of HfO2: HSE06 (510 eV, lengths × 1), DD-PBE0 (510 eV, lengths × 1.001) and PBEsol (510 eV, lengths × 0.9974). DD-PBE0 is the dielectric-dependent hybrid, with 22.0% of exact exchange, from r²SCAN's ε∞ of the crystal. The hybrids' search is the program's lighter one, without its test of stability. Levels are one-electron energies, averaged over the k-points and counted from the perfect crystal's valence edge in the same method. Up to four near the gap are listed, if they lie in it or have a fifth of their weight near the guest. Neighbours are an element's atoms up to 1.25 times as far as its nearest. A segregation energy is a form's energy less that of the guest's lowest form in the perfect crystal, so a negative one means that the boundary binds it. Whether the guest would dissolve or precipitate isn't tested.", "known_errors": "In our tests on 5 cases in oxides, twice the area moved the lowest segregation energy by 0.07 eV on average (12% of the mean size, and at most 0.29 eV). Harder searches on other potentials found a form over 0.05 eV lower, in the bulk or at the boundary, in none of 12 random cases.", "lab_check": "Our segregation energies in oxides have no lab check, as we found no usable measurement.", "clean_boundary": {"method": "r²SCAN", "crystal": "monoclinic", "disorientation_deg": 105.09, "energy_J_m2": 0.937, "excess_volume_A": -0.03, "work_of_separation_J_m2": 1.58, "roomiest_hole_radius_A": 2.1, "roomiest_hole_radius_in_the_bulk_A": 2.03, "repeat_in_coincidence_cells": 1, "found_by": "A search of 1,698 trials on interatomic potentials, ranked by the learned PET-MAD, varied the grains' slide, the boundary's number of atoms and its repeat, at the crystal's composition. r²SCAN relaxed the lowest candidates, and this is the lowest of those that ended soundly, or the simplest that ties with it.", "electron's_potential_in_the_upper_grain_over_the_lower_eV": 0.12}, "gap_of_the_perfect_crystal_eV": {"r²SCAN": 4.59, "HSE06": 5.68, "DD-PBE0": 6.15, "PBEsol": 4.0}, "in_the_perfect_crystal": [{"form": "in place of Hf", "r²SCAN": {"site_without_the_guest": {"neighbours": "7 O at a mean 2.15 Å", "Voronoi_volume_A3": 9.2}, "guest_to_neighbours_A": {"O": [2.05, 2.06, 2.15, 2.15, 2.18, 2.25, 2.26]}, "guest_Voronoi_volume_A3": 9.4, "largest_move_of_the_host_A": 0.02, "guest_Bader_charge_e": 2.69, "levels": []}, "HSE06": {"levels": []}}], "at_the_boundary": [{"form": "in place of Hf, 1.0 Å from the plane", "such_places_per_nm2": 2.28, "r²SCAN": {"site_without_the_guest": {"neighbours": "7 O at a mean 2.16 Å", "Voronoi_volume_A3": 9.7}, "guest_to_neighbours_A": {"O": [2.09, 2.11, 2.19, 2.2, 2.22, 2.22, 2.23]}, "guest_Voronoi_volume_A3": 10.0, "largest_move_of_the_host_A": 0.56, "guest_Bader_charge_e": 2.67, "levels": [{"eV": 0.13, "filling": 1.0, "share_on_the_guest": 0.0, "share_within_3.2_A": 0.0}, {"eV": 4.51, "filling": 0.0, "share_on_the_guest": 0.32, "share_within_3.2_A": 0.51}, {"eV": 4.79, "filling": 0.0, "share_on_the_guest": 0.14, "share_within_3.2_A": 0.21}], "segregation_energy_eV": -0.11}, "HSE06": {"levels": [{"eV": 0.12, "filling": 1.0, "share_on_the_guest": 0.0, "share_within_3.2_A": 0.0}, {"eV": 5.62, "filling": 0.0, "share_on_the_guest": 0.29, "share_within_3.2_A": 0.49}, {"eV": 5.9, "filling": 0.0, "share_on_the_guest": 0.14, "share_within_3.2_A": 0.22}]}}, {"form": "in place of Hf, 2.0 Å from the plane", "such_places_per_nm2": 2.28, "r²SCAN": {"site_without_the_guest": {"neighbours": "7 O at a mean 2.16 Å", "Voronoi_volume_A3": 9.5}, "guest_to_neighbours_A": {"O": [2.06, 2.09, 2.14, 2.2, 2.25, 2.25, 2.26]}, "guest_Voronoi_volume_A3": 9.7, "largest_move_of_the_host_A": 0.55, "guest_Bader_charge_e": 2.7, "levels": [{"eV": 0.13, "filling": 1.0, "share_on_the_guest": 0.0, "share_within_3.2_A": 0.0}, {"eV": 4.63, "filling": 0.0, "share_on_the_guest": 0.13, "share_within_3.2_A": 0.25}], "segregation_energy_eV": -0.07}}, {"form": "in place of Hf, 0.8 Å from the plane", "such_places_per_nm2": 2.28, "r²SCAN": {"site_without_the_guest": {"neighbours": "7 O at a mean 2.16 Å", "Voronoi_volume_A3": 9.4}, "guest_to_neighbours_A": {"O": [2.01, 2.09, 2.09, 2.15, 2.19, 2.21]}, "guest_Voronoi_volume_A3": 10.1, "largest_move_of_the_host_A": 0.5, "guest_Bader_charge_e": 2.67, "levels": [{"eV": 0.13, "filling": 1.0, "share_on_the_guest": 0.0, "share_within_3.2_A": 0.0}, {"eV": 4.58, "filling": 0.0, "share_on_the_guest": 0.2, "share_within_3.2_A": 0.34}], "segregation_energy_eV": -0.05}}, {"form": "in place of Hf, 2.5 Å from the plane (the roomiest site)", "such_places_per_nm2": 2.28, "r²SCAN": {"site_without_the_guest": {"neighbours": "6 O at a mean 2.11 Å", "Voronoi_volume_A3": 9.8}, "guest_to_neighbours_A": {"O": [2.05, 2.13, 2.14, 2.18, 2.2, 2.24, 2.25]}, "guest_Voronoi_volume_A3": 9.6, "largest_move_of_the_host_A": 0.47, "guest_Bader_charge_e": 2.67, "levels": [{"eV": 0.13, "filling": 1.0, "share_on_the_guest": 0.0, "share_within_3.2_A": 0.0}, {"eV": 4.64, "filling": 0.0, "share_on_the_guest": 0.16, "share_within_3.2_A": 0.26}], "segregation_energy_eV": -0.05}}, {"form": "in place of Hf, 0.6 Å from the plane", "such_places_per_nm2": 2.28, "r²SCAN": {"site_without_the_guest": {"neighbours": "7 O at a mean 2.15 Å", "Voronoi_volume_A3": 9.5}, "guest_to_neighbours_A": {"O": [2.02, 2.11, 2.13, 2.18, 2.19, 2.25, 2.28]}, "guest_Voronoi_volume_A3": 9.7, "largest_move_of_the_host_A": 0.53, "guest_Bader_charge_e": 2.67, "levels": [{"eV": 0.13, "filling": 1.0, "share_on_the_guest": 0.0, "share_within_3.2_A": 0.0}, {"eV": 4.61, "filling": 0.0, "share_on_the_guest": 0.14, "share_within_3.2_A": 0.32}], "segregation_energy_eV": -0.05}}, {"form": "in place of Hf, 1.8 Å from the plane", "such_places_per_nm2": 2.28, "r²SCAN": {"site_without_the_guest": {"neighbours": "7 O at a mean 2.16 Å", "Voronoi_volume_A3": 9.5}, "guest_to_neighbours_A": {"O": [2.04, 2.11, 2.18, 2.19, 2.22, 2.23, 2.25]}, "guest_Voronoi_volume_A3": 9.7, "largest_move_of_the_host_A": 0.03, "guest_Bader_charge_e": 2.69, "levels": [{"eV": 0.12, "filling": 1.0, "share_on_the_guest": 0.0, "share_within_3.2_A": 0.03}, {"eV": 0.14, "filling": 1.0, "share_on_the_guest": 0.0, "share_within_3.2_A": 0.01}, {"eV": 4.66, "filling": 0.0, "share_on_the_guest": 0.13, "share_within_3.2_A": 0.23}], "segregation_energy_eV": -0.04}}, {"form": "in place of Hf, 1.3 Å from the plane (the tightest site)", "such_places_per_nm2": 2.28, "r²SCAN": {"site_without_the_guest": {"neighbours": "7 O at a mean 2.14 Å", "Voronoi_volume_A3": 9.2}, "guest_to_neighbours_A": {"O": [2.0, 2.09, 2.1, 2.19, 2.2, 2.24, 2.27]}, "guest_Voronoi_volume_A3": 9.3, "largest_move_of_the_host_A": 0.02, "guest_Bader_charge_e": 2.66, "levels": [{"eV": 0.12, "filling": 1.0, "share_on_the_guest": 0.0, "share_within_3.2_A": 0.05}, {"eV": 0.13, "filling": 1.0, "share_on_the_guest": 0.0, "share_within_3.2_A": 0.05}], "segregation_energy_eV": 0.0}}], "lowest_form": {"segregation_energy_eV": {"r²SCAN": -0.11, "HSE06": -0.1, "DD-PBE0": -0.1, "PBEsol": -0.08}, "agreement": "The methods agree on the sign. In r²SCAN, HSE06, DD-PBE0 and PBEsol the boundary binds the guest. They span 0.03 eV, or 27% of the largest."}, "cohesion": {"method": "The cell is parted at the weakest cut that was found for the clean boundary (others may be as weak) by 13 Å of vacuum, with a dipole correction, and relaxed. The change in the work of separation is the guest's energy on the faces less that in its lowest form at the boundary (Rice and Wang's measure), so a positive one strengthens it and a negative one embrittles it. This is ideal brittle parting, with no plasticity, and it matters only as far as the guest gathers there. r²SCAN relaxed 4 of the potential's forms on the faces.", "lab_check": "Too few measurements could be compared to pass or fail our changes to cohesion in oxides. r²SCAN had the wrong sign for the only guest with a value, which loose tests find to strengthen Al₂O₃'s boundaries.", "with_the_guest_in_its_lowest_form_on_or_just_under_either_face": {"form": "in place of Hf, 0.9 Å beneath the outermost plane of a face that ends in O, though open to the vacuum", "r²SCAN": {"site_without_the_guest": {"neighbours": "6 O at a mean 2.14 Å"}, "guest_to_neighbours_A": {"O": [1.96, 2.01, 2.13, 2.27, 2.28, 2.29]}, "largest_move_of_the_host_A": 0.03, "guest_Bader_charge_e": 2.65, "levels": [{"eV": 0.31, "filling": 1.0, "share_on_the_guest": 0.0, "share_within_3.2_A": 0.16}, {"eV": 0.37, "filling": 1.0, "share_on_the_guest": 0.0, "share_within_3.2_A": 0.01}, {"eV": 0.43, "filling": 1.0, "share_on_the_guest": 0.0, "share_within_3.2_A": 0.07}, {"eV": 0.5, "filling": 1.0, "share_on_the_guest": 0.0, "share_within_3.2_A": 0.0}], "segregation_energy_eV": -0.12}, "HSE06": {"levels": [{"eV": 0.31, "filling": 1.0, "share_on_the_guest": 0.0, "share_within_3.2_A": 0.17}, {"eV": 0.38, "filling": 1.0, "share_on_the_guest": 0.0, "share_within_3.2_A": 0.01}, {"eV": 0.44, "filling": 1.0, "share_on_the_guest": 0.0, "share_within_3.2_A": 0.07}, {"eV": 0.51, "filling": 1.0, "share_on_the_guest": 0.0, "share_within_3.2_A": 0.0}]}, "change_in_work_of_separation_eV_per_guest": {"r²SCAN": -0.01, "HSE06": 0.0, "DD-PBE0": 0.0, "PBEsol": -0.01}, "at_this_coverage": {"r²SCAN": {"J_m2": 0.0, "percent_of_the_clean_work": -0.1}}, "agreement": "In r²SCAN, HSE06, DD-PBE0 and PBEsol the value is within 0.05 eV of zero."}, "with_the_guest_left_where_that_cut_finds_it": {"form": "in place of Hf, 1.4 Å beneath the outermost plane of a face that ends in O, though open to the vacuum", "r²SCAN": {"site_without_the_guest": {"neighbours": "6 O at a mean 2.10 Å", "Voronoi_volume_A3": 11.8}, "guest_to_neighbours_A": {"O": [2.06, 2.12, 2.12, 2.12, 2.12, 2.16]}, "largest_move_of_the_host_A": 0.02, "guest_Bader_charge_e": 2.65, "levels": [{"eV": 0.34, "filling": 1.0, "share_on_the_guest": 0.0, "share_within_3.2_A": 0.04}, {"eV": 0.38, "filling": 1.0, "share_on_the_guest": 0.0, "share_within_3.2_A": 0.05}, {"eV": 0.44, "filling": 1.0, "share_on_the_guest": 0.0, "share_within_3.2_A": 0.06}, {"eV": 0.52, "filling": 1.0, "share_on_the_guest": 0.0, "share_within_3.2_A": 0.12}], "segregation_energy_eV": -0.06}, "HSE06": {"levels": [{"eV": 0.34, "filling": 1.0, "share_on_the_guest": 0.0, "share_within_3.2_A": 0.04}, {"eV": 0.38, "filling": 1.0, "share_on_the_guest": 0.0, "share_within_3.2_A": 0.05}, {"eV": 0.45, "filling": 1.0, "share_on_the_guest": 0.0, "share_within_3.2_A": 0.06}, {"eV": 0.53, "filling": 1.0, "share_on_the_guest": 0.0, "share_within_3.2_A": 0.12}]}, "change_in_work_of_separation_eV_per_guest": {"r²SCAN": 0.05, "HSE06": 0.05, "DD-PBE0": 0.05, "PBEsol": 0.03}, "at_this_coverage": {"r²SCAN": {"J_m2": 0.01, "percent_of_the_clean_work": 0.4}}, "agreement": "In r²SCAN, HSE06, DD-PBE0 and PBEsol the value is within 0.05 eV of zero."}}, "structure": {"about": "The lowest form at the boundary, relaxed in r²SCAN, in Å, from the guest outwards. The boundary is normal to z.", "cell": [[10.233, -6.527, 0.0], [9.952, 6.527, 0.0], [3.035, 1.275, 31.442]], "atoms": "Zr 0.00 0.00 0.00; O 1.82 0.89 -0.51; O 1.44 -1.41 0.60; O 0.46 -0.82 -1.98; O -0.28 -0.30 2.16; O -2.00 0.91 0.30; O 0.13 2.06 0.82; O -1.59 -1.41 -0.66; O -1.25 1.13 -2.74; Hf 3.29 -0.60 -0.20; Hf -1.44 -1.04 -2.85; Hf -3.40 -0.43 -0.15; Hf 1.69 -1.20 2.73; Hf -0.07 1.72 2.97; Hf 1.69 2.98 -0.37; O 1.90 0.85 2.77; Hf -1.78 2.99 0.30; O -0.31 -3.46 1.23; O -3.07 -1.16 1.77; Hf -1.52 -3.59 -0.41; O -0.35 3.82 -0.95; O 0.42 -3.78 -1.18; Hf 1.73 -3.60 0.31; Hf -1.80 -1.22 3.39; O 3.34 -0.18 -2.35; Hf 1.75 -1.00 -3.56; O -3.38 -0.17 -2.32; O 3.65 -1.16 1.77; O 3.16 -2.73 -0.94; O -1.59 3.15 2.46; O -3.10 2.77 -1.17; Hf -0.05 2.61 -3.46; O -2.04 0.97 3.70; O 1.53 1.16 -3.90; O -1.39 -3.21 -2.65; O 2.93 3.07 1.21; O 0.18 -2.10 3.94; O 1.71 3.28 -2.58; O -0.21 -1.05 -4.47; O 1.92 -3.39 2.46; O 3.62 2.74 -1.21; O 4.75 0.86 0.21; O 1.21 3.27 3.36; Hf -3.26 1.94 -3.04; O 1.55 -3.04 -3.56; O -3.55 -3.23 -1.26; Hf 3.46 1.92 -3.09; O -4.91 0.94 -0.53; Hf 3.17 2.40 3.15; O -3.82 3.11 1.24; O 0.14 1.24 4.95; O -2.02 -3.25 3.38; Hf -0.06 -4.12 3.16; Hf -3.56 2.41 3.17; O -1.97 3.49 -3.53; O 2.99 -1.27 4.29; O -5.21 -1.43 0.52; O -3.01 -1.89 -4.12; O 1.76 5.13 -0.65; O 5.26 -1.38 -0.65; Hf 0.25 -4.59 -3.07; O -2.06 5.13 0.61; O -4.82 0.84 2.75; O 0.14 5.37 1.78; Hf 4.97 2.90 0.24; Hf -5.02 -1.23 2.70; O -3.75 -1.28 4.29; O -1.57 -1.01 5.55; Hf -5.06 3.01 -0.36; O 3.74 -1.89 -4.15; Hf -0.19 5.94 -0.20; O -0.22 2.31 -5.49; O 4.69 0.97 3.70; Hf -3.28 -3.89 -3.33; O -2.98 1.48 -5.10; Hf 4.92 -1.22 3.38; Hf 5.29 -1.03 -2.85; O 1.98 -0.79 -5.73; Hf -4.99 -1.00 -3.57; O 0.22 4.63 -4.15; Hf -1.80 1.18 5.85; O 5.42 1.07 -2.90; Hf -1.81 5.33 2.74; Hf 3.46 -3.91 -3.46; O 2.94 2.10 5.33; Hf 1.43 5.30 3.38; Hf 1.80 1.40 -6.03; O 5.14 3.14 2.43; O -5.00 3.27 -2.57; O 3.71 1.48 -5.13; Hf -0.06 -2.41 6.12; O -5.19 1.16 -3.90; O -6.25 -0.78 -2.00; O 1.24 -0.87 6.46; Hf 0.02 -1.53 -6.46; O 4.71 -3.26 3.38; Hf -6.72 -0.01 0.00; Hf 6.73 0.01 0.02; O 6.44 -0.30 2.16; O -0.51 5.25 4.30; Hf 1.43 1.17 6.54; Hf -1.75 5.54 -3.56; O 3.41 4.42 3.93; O -1.70 -5.36 -3.87; O 1.47 -5.57 3.69; O -3.79 2.10 5.33; O -1.92 -0.65 -6.63; O -0.28 -4.43 5.33; O -1.61 3.22 5.93; O -6.59 2.04 0.84; O -1.26 -3.09 -6.13; O -5.22 -3.04 -3.58; O 1.90 -3.31 5.93; Hf -1.73 1.38 -6.72; O 0.51 -5.05 -5.11; O 6.88 2.06 0.87; O 0.25 0.49 -7.23; Hf 3.19 -1.76 6.28; O 1.95 3.44 -6.14; O -6.99 -0.34 2.12; Hf -3.22 -2.19 -6.28; Hf -3.54 -1.76 6.28; O -4.75 -0.79 -5.73; Hf 6.65 1.73 2.98; O 7.20 -0.76 -1.99; Hf 3.52 -2.17 -6.30; O -0.51 1.12 7.44; Hf -6.79 1.72 2.97; O 5.16 -1.01 5.55; Hf 0.00 4.36 -6.29; O 3.29 -4.22 -5.50; O 1.20 3.36 6.85; O -3.44 -4.21 -5.49; Hf 4.92 1.18 5.85; O 1.54 -2.94 -7.03; O -3.31 0.26 7.06; O -2.03 -3.17 6.85; O 3.41 0.26 7.06; Hf -0.31 4.77 6.28; Hf -4.93 1.39 -6.02; O 6.52 -1.11 -4.46; O 1.66 5.52 5.54; Hf -1.45 -5.12 -6.00; Hf 3.17 4.11 6.11; Hf 1.71 -5.35 5.85; O -1.96 3.58 -7.03; Hf -3.57 4.12 6.12; O 4.81 -0.64 -6.63; O 6.90 -2.10 3.94; O -1.52 5.75 -5.73; O 3.07 1.29 -7.62; O -6.58 1.23 4.95; O -6.95 -1.06 -4.47; O 5.12 3.22 5.93; Hf 5.01 1.40 -6.71; Hf -5.30 1.17 6.55; O -4.77 3.43 -6.15; O -7.97 1.13 -2.79; O -5.49 -0.87 6.47; O -3.65 1.28 -7.61; O 6.87 1.23 4.96; O 0.15 -2.89 8.10; O 8.57 0.89 -0.52; Hf 1.76 -5.14 -6.72; Hf -8.16 -1.04 -2.84; O -8.70 0.85 0.21; O -0.21 -1.81 -8.65; O 4.70 -3.17 6.85; O 1.67 1.39 8.70; O 8.63 0.85 2.80; O -1.49 1.61 -8.87; O 0.21 3.90 -8.28; O -3.01 -2.63 -8.28; O 2.96 -2.07 8.46; O -1.58 -0.91 9.03; O -5.19 -2.95 -7.03; O -0.16 -5.23 -7.61; Hf 0.02 0.21 -9.43; Hf -6.70 -1.53 -6.47; Hf -0.30 0.63 9.42; O 3.72 -2.62 -8.29; Hf 6.76 -1.53 -6.46; O -3.77 -2.07 8.46; O -3.36 3.63 8.11; O 3.37 3.63 8.10; O 1.97 -0.68 -9.30; O -0.55 4.46 8.46; Hf -1.79 -2.95 9.01; O -6.47 0.49 -7.23; Hf 1.78 -2.72 -9.18; O 6.21 1.12 7.44; Hf 3.19 -0.05 9.23; Hf 1.43 3.57 9.02; Hf -3.54 -0.05 9.23; O -2.27 1.51 9.61; O 1.32 1.76 -9.75; O 1.22 -0.78 9.94; O 6.99 0.49 -7.23; Hf -1.73 3.81 -9.17; O -5.06 1.39 8.70; Hf 3.27 0.87 -9.62; Hf 1.44 -2.97 9.67; Hf -3.46 0.87 -9.62; O 7.97 -0.87 6.47; O 2.01 -4.91 -8.87; O -10.08 -0.16 -2.36; O -1.95 -0.54 -10.17; Hf -1.72 -2.73 -9.86; O 5.25 1.62 -8.86; O 5.15 -0.91 9.03; O -7.24 1.12 7.43; O -4.76 -0.68 -9.29; Hf -2.06 3.56 9.67; Hf 8.16 1.17 6.55; O -0.09 2.66 10.25; Hf 1.51 3.80 -9.86; Hf 4.94 -2.95 9.02; O 4.46 1.51 9.61; O 1.65 5.61 9.03; Hf -4.95 -2.72 -9.17; O 1.24 -5.02 9.61; O -8.65 -0.64 -6.64; O 6.52 -1.81 -8.65; O 0.27 -3.64 -10.39; O -1.91 -4.77 -9.75; O -0.52 -3.01 10.62; Hf 0.04 -5.66 -9.61; O -6.93 -1.81 -8.65; O 4.78 -0.54 -10.17; O -3.23 2.88 -10.39; O -5.41 1.76 -9.74; Hf 4.66 3.56 9.67; O 3.50 2.88 -10.39; O -0.43 3.71 -10.76; O -5.51 -0.78 9.94; Hf 5.01 -2.73 -9.86; Hf 6.43 0.63 9.43; O 0.22 -0.21 -11.43; O 3.41 -3.86 10.25; O 2.70 3.51 10.62; O 3.08 -2.83 -10.76; Hf -6.71 0.21 -9.42; O -0.51 0.31 11.56; Hf 6.75 0.21 -9.42; O -3.29 -0.72 11.17; O -3.65 -2.82 -10.75; O 3.44 -0.72 11.17; Hf -7.03 0.63 9.42; O -4.02 3.51 10.62; O 8.40 1.39 8.70; Hf 1.40 -0.58 12.10; O 3.03 0.58 -11.81; O 1.68 -2.76 11.80; O -1.47 -2.51 -12.01; O 10.15 0.26 7.06; O 1.61 1.49 12.19; O -3.70 0.58 -11.81; Hf -1.70 -0.31 -12.32; O 6.64 2.66 10.24; O -1.82 3.77 11.80; O -0.07 5.81 11.17; O -1.52 1.72 -12.40; Hf -0.38 2.35 12.39; O 8.70 -0.69 -9.29; O 7.94 -0.78 9.94; O 1.75 4.02 -12.01; Hf -2.06 -0.62 12.77; Hf -0.18 -3.58 12.60; Hf 1.49 -0.32 -13.02; O 6.22 0.31 11.56; O -6.51 -0.21 -11.43; Hf -0.22 3.25 -12.75; Hf 0.04 -3.92 -12.57; O 1.33 -2.36 -12.90; O -2.21 1.45 12.92; O -0.19 -5.95 -11.81; Hf -5.33 -0.58 12.10; Hf 3.26 2.61 -12.58; Hf 3.04 2.95 12.60; Hf -3.46 2.61 -12.58; O -5.12 1.49 12.19; Hf 5.03 -0.31 -12.32; O 4.91 3.77 11.80; O 5.26 -2.51 -12.01; O 6.95 -0.21 -11.42; O -8.68 -0.54 -10.17; O -0.04 -1.42 13.36; Hf 3.12 -4.17 12.39; O 1.99 -4.81 -12.40; Hf -3.69 2.95 12.60; O 1.31 1.86 -13.31; O -2.14 -2.78 13.05; Hf 9.92 -0.05 9.23; O 5.21 1.72 -12.40; Hf 3.28 -3.28 -12.75; Hf -3.45 -3.28 -12.75; Hf 4.67 -0.62 12.77; O 1.09 3.75 13.05; O -7.24 0.32 11.56; O -2.17 4.16 -12.90; O 4.51 1.45 12.92; O 2.72 -0.42 13.59; O 1.29 -5.07 12.92; O -0.45 -0.40 -13.93; O -3.22 -1.23 -13.55; Hf -5.24 -0.32 -13.02; O 3.50 -1.24 -13.55; O 4.59 -2.78 13.05; Hf 1.16 5.91 12.77; Hf 6.34 2.35 12.39; O -4.01 -0.42 13.59; O -5.39 -2.36 -12.90; O -1.91 -4.66 -13.31; O -5.42 1.86 -13.31; Hf 8.13 -0.58 12.11; O 3.19 5.10 13.36; O -0.88 3.14 14.40; O 8.34 1.49 12.19; Hf -8.43 -0.31 -12.32; O 6.69 -1.42 13.36; O 2.63 -3.39 14.40; O -3.22 2.15 -14.58; O 3.51 2.16 -14.58; O -2.12 -0.93 14.98; O -0.44 2.97 -14.89; O 0.29 -4.37 -14.58; O 1.76 -0.09 -15.14; O 0.86 1.23 15.18; O 2.97 2.51 14.76; O 6.28 -0.40 -13.93; O -0.26 -4.01 14.76; Hf 8.22 -0.32 -13.02; O -3.76 2.51 14.76; O 3.07 -3.56 -14.89; Hf 1.03 3.39 15.24; O -7.17 -0.40 -13.93; Hf 1.55 2.07 -15.48; O 4.61 -0.93 14.98; Hf -2.19 -3.14 15.24; Hf 2.87 0.42 15.45; O -3.66 -3.56 -14.89; O -1.46 -2.41 -15.49; O 5.85 3.14 14.40; Hf -3.86 0.42 15.45; O -4.97 -0.09 -15.14; Hf 3.35 -1.54 -15.59; Hf -3.38 -1.54 -15.59; O 1.10 5.60 14.98; Hf -1.68 -4.45 -15.48; Hf 4.54 -3.14 15.24; O -5.87 1.23 15.19; Hf -5.18 2.07 -15.48; O 5.27 -2.41 -15.49; O 9.45 -0.42 13.59; O -1.46 -6.61 -15.14; O -9.95 -1.23 -13.55; O 7.59 1.23 15.19; O -8.19 -2.41 -15.49; Hf 9.59 0.42 15.45; Hf -10.11 -1.54 -15.59"}, "run_times": ["relaxations with the learned potential PET-MAD, which propose the guest's sites, 3 runs (240 to 360 atoms): 282 to 755 s each on 16 vCPUs (AMD EPYC, Intel Xeon).", "r²SCAN relaxation, 5 runs (240 atoms): 183 to 782 s each on 16 vCPUs (AMD EPYC, Intel Xeon).", "r²SCAN single point, with a search for lower electronic states, in the DFT code, 2 runs (240 to 360 atoms): 31 to 58 s each on one H200.", "r²SCAN single point, with a search for lower electronic states, in the DFT code (240 atoms): 1,499 s on 16 vCPUs (Intel Xeon).", "r²SCAN band edges of the perfect crystal (12 atoms): 5 s on 16 vCPUs (AMD EPYC).", "HSE06 stresses of the perfect crystal, for its lattice, in the DFT code (12 atoms): 42 s on 16 vCPUs (AMD EPYC).", "HSE06 single point, with a search for lower electronic states, in the DFT code, 6 runs (240 to 360 atoms): 86 to 311 s each on one H100.", "HSE06 single point, with a search for lower electronic states, in the DFT code (240 atoms): 90 s on one H200.", "HSE06 band edges of the perfect crystal (12 atoms): 14 s on 16 vCPUs (AMD EPYC).", "r²SCAN electronic permittivity of the perfect crystal (12 atoms): 29 s on 16 vCPUs (AMD EPYC).", "DD-PBE0 stresses of the perfect crystal, for its lattice, in the DFT code (12 atoms): 34 s on 16 vCPUs (AMD EPYC).", "DD-PBE0 single point, with a search for lower electronic states, in the DFT code, 5 runs (240 to 360 atoms): 98 to 436 s each on one H100.", "DD-PBE0 single point, with a search for lower electronic states, in the DFT code, 2 runs (240 to 360 atoms): 104 to 213 s each on one H200.", "DD-PBE0 band edges of the perfect crystal (12 atoms): 16 s on 16 vCPUs (AMD EPYC).", "PBEsol stresses of the perfect crystal, for its lattice, in the DFT code (12 atoms): 10 s on 16 vCPUs (AMD EPYC).", "PBEsol single point, with a search for lower electronic states, in the DFT code, 5 runs (240 to 360 atoms): 16 to 46 s each on one H100.", "PBEsol single point, with a search for lower electronic states, in the DFT code, 2 runs (240 to 360 atoms): 18 to 30 s each on one H200.", "PBEsol band edges of the perfect crystal (12 atoms): 4 s on 16 vCPUs (AMD EPYC).", "r²SCAN relaxation, 11 runs (360 atoms): 244 to 1,068 s each on 32 vCPUs (AMD EPYC, Intel Xeon).", "r²SCAN relaxation, 21 runs (360 atoms): 19 to 41 s each on one H100.", "r²SCAN single point, with a search for lower electronic states, in the DFT code, 11 runs (360 atoms): 55 to 86 s each on one H100."]}